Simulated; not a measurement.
{"formula": "Hg(NH2)Cl", "space_group": "Pmma", "property": "one free layer's structure and bands, and the energy to peel it off the crystal", "method": {"name": "r²SCAN+rVV10, with HSE06 for the gap that is marked so", "program": "dft", "known_error": "In our tests its exfoliation energies lay within the wide scatter of measurements for three crystals and 35% under the one measurement for a fourth, the gaps of 11 monolayers were on average a fifth narrower than tunnelling spectra give on a substrate (which itself narrows them), and the ionisation energies of three dichalcogenides were within 0.15 eV of the usual values on a substrate, so that with the narrow gaps their affinities came out 0.4 to 0.6 eV too large, while wide-gap BN's ionisation energy was 1.5 eV too small. Those tests were all without HSE06."}, "notes": ["Energies are for each Å² that the layer has in the crystal.", "The layers touch through hydrogen atoms and may be held by hydrogen bonds, which hold none of the crystals in our tests.", "The layer's other figures leave out spin–orbit coupling.", "The shortest contact between the crystal's layers is H–Cl.", "The layer was relaxed with about 14 Å of vacuum between its images, keeping its symmetry, and wasn't tested for distortions or unstable vibrations. Its cell is converged to about 0.3% by its stress, with any steps made between relaxations in fixed cells.", "The space group and the ground state are the bulk crystal's, as are the sizes of the errors in the later notes, though their warnings about the method hold for the layer too.", "The remaining notes are on the crystal's structure and ground state.", "The gap in r²SCAN+rVV10 is typically 20 to 30% too narrow, by our tests."], "caution": "Some of these results are doubtful; see the notes after them.", "structure": {"free_layer": {"layer_group_in_its_standard_setting": "pmma", "cell": {"a": 4.263, "b": 6.612, "gamma": 90.0}, "columns": ["element", "x", "y", "height_Å"], "atoms": [["Hg", 0.0, 0.0, 0.0], ["Hg", 0.0, 0.5, 0.0], ["N", 0.0, 0.75, -1.303], ["N", 0.0, 0.25, 1.303], ["H", 0.1915, 0.75, -1.905], ["H", 0.8085, 0.75, -1.905], ["H", 0.1915, 0.25, 1.905], ["H", 0.8085, 0.25, 1.905], ["Cl", 0.5, 0.25, -1.351], ["Cl", 0.5, 0.75, 1.351]], "relaxed_in": "r²SCAN+rVV10"}, "bulk_crystal": {"cell": {"a": 6.742, "b": 4.363, "c": 5.079}, "sites": [["Hg", "2a", 0, 0, 0], ["N", "2e", 0.25, 0, 0.2395], ["H", "4k", 0.25, 0.1875, 0.3613], ["Cl", "2f", 0.25, 0.5, 0.7226]], "relaxed_in": "r²SCAN+rVV10", "starting_structure": "a calculated one from the Materials Project"}}, "values": {"exfoliation_energy_meV_per_Å2": 35.9, "exfoliation_energy_meV_per_atom": 106, "layer_band_gap_eV": 2.81, "layer_gap_is_direct": true, "layer_valence_top_at": "Γ", "layer_conduction_bottom_at": "Γ", "layer_band_gap_hse06_eV": 3.62, "layer_band_gap_with_spin_orbit_eV": 2.79, "layer_ionisation_energy_eV": 5.85, "layer_electron_affinity_eV": 3.03, "layer_magnetic_order": "none", "layer_thickness_between_outermost_nuclei_Å": 3.81, "layer_strain_when_freed_percent": {"least": -2.3, "greatest": -1.9}, "layer_spacing_in_the_crystal_Å": 5.08, "shortest_contact_between_layers_Å": 2.29}, "ground_state": {"method": "r²SCAN+rVV10", "program": "dft", "energy_above_hull_meV_per_atom": 124, "magnetic_order": "none"}, "notes_on_the_results": {"notes": ["Where the edges lie is less sure than the gap, since other valleys may come close.", "In HSE06, by the DFT code, at the same positions and without spin–orbit coupling, the layer's gap is 3.62 eV, direct or nearly so. The crystal's gap in HSE06 is 3.88 eV.", "In the DFT code's r²SCAN+rVV10, the layer's gap is 2.79 eV with spin–orbit coupling and 2.81 eV without."]}, "run_times": {"this_property": ["r²SCAN+rVV10 single point, 12 runs (10 atoms): from 10 s (144 k-points) to 15 s (18 k-points) on 4 vCPUs (AMD EPYC), summing to 2.5 min.", "r²SCAN+rVV10 relaxation in a fixed cell, 5 runs (10 atoms, 24 k-points, cell with vacuum): from 19 s (4 steps) to 23 s (5 steps) on 4 vCPUs (AMD EPYC), summing to 1.8 min.", "r²SCAN+rVV10 relaxation in a fixed cell, 2 runs (10 atoms, 144 k-points, 6 steps): 8 to 9 s each on 16 vCPUs (AMD EPYC).", "r²SCAN+rVV10 single point with band energies, 2 runs (10 atoms, bands at 47 k-points, cell with vacuum): 9 s (20 k-points) and 10 s (24 k-points) on 16 vCPUs (AMD EPYC).", "r²SCAN+rVV10 single point with band energies, 2 runs (10 atoms, bands at 10 k-points, cell with vacuum): 15 s (24 k-points) and 15 s (20 k-points) on 4 vCPUs (AMD EPYC).", "HSE06 single point with band energies (10 atoms, 24 k-points, bands at 2 k-points, cell with vacuum): 18 s on 32 vCPUs (AMD EPYC).", "HSE06 single point with band energies (10 atoms, 64 k-points, bands at 1 k-point): 12 s on 16 vCPUs (AMD EPYC).", "r²SCAN+rVV10+SOC single point with band energies (10 atoms, 18 k-points, bands at 13 k-points): 20 s on 16 vCPUs (AMD EPYC).", "Together these used 47 vCPU-minutes."]}}